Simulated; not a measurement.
{"formula": "MgAu(SeO3)2", "space_group": "C2/m", "property": "Bader charges", "method": {"name": "r²SCAN, with Bader's analysis of the density", "program": "our DFT code", "known_error": "In our tests on over 100 crystals, our DFT code's and VASP's mean charges of an element differed by 0.01 e in the median, and by about 0.3 e at most, in perchlorates, where our DFT code's match a calculation with all the electrons."}, "notes": ["Sites are numbered by element in the order of the structure's list, and are given only where an element's atoms differ by 0.05 e or more.", "A Bader charge is not an oxidation state: in a salt it's usually smaller, and in an alloy it also counts how the atoms share the space.", "Our own script averages the atoms' charges, and gives any maximum of the density on a bond between two like atoms of a non-metal or metalloid to those atoms.", "The values leave out spin–orbit coupling.", "The remaining notes are on the crystal's structure and ground state.", "r²SCAN can choose the wrong magnetic order, or give one to a crystal that really has none."], "caution": "The crystal's structure or ground state is in some doubt; see the notes after the results.", "values": {"mean_charges_e": {"Mg": 1.78, "Au": 0.87, "Se": 2.03, "O": -1.12}, "charges_of_unlike_sites_e": {"O1": -1.16, "O2": -1.1}, "mean_basin_volumes_Å3": {"Mg": 4.8, "Au": 21.8, "Se": 16.2, "O": 14.9}}, "structure": {"cell": {"a": 8.398, "b": 5.426, "c": 6.55, "beta": 95.06}, "sites": [["Mg", "2a", 0, 0, 0], ["Au", "2c", 0, 0, 0.5], ["Se", "4i", 0.3512, 0, 0.2734], ["O", "4i", 0.2414, 0, 0.0545], ["O", "8j", 0.0164, 0.2557, 0.7536]], "relaxed_in": "r²SCAN", "starting_structure": "a calculated one from the Open Quantum Materials Database"}, "ground_state": {"method": "r²SCAN", "program": "our DFT code", "energy_above_hull_meV_per_atom": 103, "magnetic_order": "antiferromagnetic"}, "notes_on_the_results": {"notes": ["The remaining notes are on the crystal's structure and ground state.", "Without a U, the gap in r²SCAN of a compound with moments on an open d shell can be several times too narrow."]}, "run_times": {"this_property": ["Our DFT code, r²SCAN single point with Bader charges (20 atoms, 140 k-points, spin-polarised): 33 s on 16 vCPUs (AMD EPYC)."]}}